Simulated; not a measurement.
{"subject": "a clean grain boundary", "material": "Ta (bcc)", "boundary": "Σ81 (778)[1-10] symmetric tilt boundary", "method": "Plane-wave PAW DFT in our DFT code, at 0 K, without vibrations or spin–orbit coupling. The cell is a periodic bicrystal of 192 atoms, with two equivalent boundaries about 13 Å apart. r²SCAN relaxed its atoms (to 0.01 eV/Å, from a shaken start in place of the program's test for saddles) and its third vector, with the other two held at r²SCAN's bulk lattice. The boundary's energy is the bicrystal's excess over the perfect crystal, on the same k-points in the plane. The work of separation is the energy to part one boundary into two faces in the same repeat, so it has no plastic work and no larger reconstruction. The faces are as the cut leaves them, and may keep part of the boundary. r²SCAN relaxed the faces on a coarser mesh, and their energy is on the bicrystal's. The values in PBEsol and RPBE are single points on r²SCAN's structures, scaled evenly to each method's own bulk volume. The bicrystal's mesh has 24 k-points, a Gaussian smearing of 0.15 eV is extrapolated to none, and the smooth cutoff's middle is 450 eV in r²SCAN, 450 eV in PBEsol and 450 eV in RPBE. The search for lower electronic states was on for these energies.", "search": "Potentials only proposed the structures. 7,610 trials, many with annealing, varied the grains' slide and the boundary's number of atoms, in repeats of up to 2 coincidence cells. Most ran on the learned potential NEP89, and the learned potential PET-MAD ranked the best. The first two searches, which were independent, ended on the same energy. r²SCAN relaxed 10 candidates, and this is the lowest that ended soundly, or the simplest within 0.003 J/m² plus 0.7% of it. The cut is the weakest that the potential found among 148 flat and wavy ones, with the two weakest compared in r²SCAN.", "lab_check": "This sort missed its lab check, of clean boundaries in metals. The median of three of our higher-energy boundaries stood for a polycrystal. The energies were measured hot, and ours are at 0 K. Works of separation are unchecked.", "our_tests": "These are of samples from all our crystals. Of 62 boundaries searched again, about three times as long and from other seeds, 4 fell by 3 to 5% in energy and no other by over 1%. In 30, grains 1.7 times as thick changed the energy by 1.3% on average (at most 6.5%), and the excess volume by 0.03 Å (10% of its mean). Relaxing 13 again, with no symmetry and the program's own tolerances and test for saddles, left 12 within 0.5%, while one grain of the other transformed. On six, VASP's r²SCAN was within 3% of our DFT code's in the work of separation, and in the energy within 4%, or 0.003 J/m² for a twin of 0.02.", "doubts": ["Some of these results are doubtful; see the notes after them."], "geometry": {"relation": "The upper grain is the lower one turned by 180° about the boundary's normal.", "disorientation_deg": 60.4, "lower_grain's_directions": {"x": "[1-10]", "y": "[44-7]"}, "r²SCAN_lattice_constants_A": [3.305, 3.305, 3.305], "in_series": ["symmetric tilt about [1-10], at 102.1° (the tilt angle, which is 0° on (001))"]}, "boundary_energy_J_m2": {"r²SCAN": 1.344, "PBEsol": 1.4, "RPBE": 1.232}, "work_of_separation_J_m2": {"r²SCAN": 4.59, "PBEsol": 4.66, "RPBE": 3.95}, "agreement": "The methods agree on the sign of the boundary's energy, and span 12% of r²SCAN's value. The methods agree on the sign of the work of separation, and span 15% of r²SCAN's value.", "r²SCAN_plain_faces": {"about": "r²SCAN relaxed the perfect crystal's slab, 14 Å thick or more and in its smallest repeat, at the flat cut on this plane that the potential found weakest. Where the grains' planes differ, it's the mean of their two slabs. The work to those faces is the work of that cleaving less the boundary's energy.", "work_of_cleaving_the_perfect_crystal_J_m2": 5.94, "work_of_separation_to_those_faces_J_m2": 4.6}, "r²SCAN_form": {"about": "A bond joins atoms within 3.99 Å. An atom is disturbed if its nearest shells, of twelve or more atoms, lie, as a root mean square, over a tenth of the shortest bond from their places in either grain. A hole's radius is the distance from its middle to the nearest nucleus. Counts are for one boundary.", "excess_volume_A3_per_A2": 0.2, "repeat_in_coincidence_cells": 2, "repeat's_area_A2": 139.0, "the_boundary's_plane_is": "no mirror or glide plane", "disturbed_atoms_per_nm2": 36.7, "net_bonds_missing_per_nm2": 9.4, "bonds_cut_in_separation_per_nm2": 58.3, "shortest_distances_A": {"bicrystal": {"Ta–Ta": 2.59}, "bulk": {"Ta–Ta": 2.86}}, "roomiest_hole's_radius_A": {"bicrystal": 2.15, "bulk": 1.85}}, "r²SCAN_sites": {"about": "The 12 most disturbed of the boundary's unlike sites, and then the bulk's.", "columns": ["element", "height_over_the_boundary_A", "in_each_repeat", "bonds", "shortest_bond_A", "mean_bond_A", "voronoi_volume_A3", "bader_charge_e"], "rows": [["Ta", -0.65, 1, 12, 2.74, 2.88, 16.5, -0.19], ["Ta", 0.89, 1, 12, 2.8, 2.94, 17.8, -0.11], ["Ta", -0.64, 1, 13, 2.64, 3.0, 17.4, -0.15], ["Ta", 0.76, 1, 12, 2.66, 2.94, 17.6, -0.12], ["Ta", -0.65, 1, 13, 2.65, 3.0, 17.4, -0.13], ["Ta", 0.78, 1, 14, 2.68, 3.09, 18.1, -0.03], ["Ta", -0.62, 1, 14, 2.86, 3.18, 20.9, 0.21], ["Ta", -0.68, 1, 11, 2.59, 2.95, 18.5, -0.22], ["Ta", -0.45, 1, 16, 2.83, 3.28, 20.8, 0.12], ["Ta", -0.74, 1, 12, 2.7, 2.95, 18.0, -0.07], ["Ta", 0.85, 1, 12, 2.66, 2.94, 17.7, -0.18], ["Ta", 1.54, 1, 15, 2.66, 3.19, 19.4, -0.06], ["Ta", "bulk", null, 14, 2.86, 3.05, 18.0, 0.0]]}, "r²SCAN_other_forms": [{"repeat_in_coincidence_cells": 2, "boundary_energy_J_m2": 1.345, "excess_volume_A3_per_A2": 0.2}, {"repeat_in_coincidence_cells": 2, "boundary_energy_J_m2": 1.391, "excess_volume_A3_per_A2": 0.22}], "r²SCAN_structure": {"about": "The relaxed bicrystal, in Cartesian Å. One boundary lies at z = 12.67, and the other at about 0.", "cell": [[9.347, 0.0, 0.0], [2.337, 14.872, 0.0], [0.0, 0.0, 25.334]], "atoms": ["Ta 2.36 9.37 0.60", "Ta 5.58 10.04 0.76", "Ta 8.55 10.11 0.78", "Ta 9.36 13.11 0.79", "Ta 9.22 2.37 0.81", "Ta 4.75 2.40 0.84", "Ta 2.33 6.55 0.85", "Ta 4.58 12.94 0.85", "Ta 7.03 7.65 0.89", "Ta 5.16 5.31 1.54", "Ta 8.85 5.32 1.55", "Ta 2.29 0.93 1.76", "Ta 6.98 1.03 1.91", "Ta 2.32 3.84 1.95", "Ta 2.28 11.86 2.11", "Ta 6.99 12.05 2.17", "Ta 4.55 7.94 2.36", "Ta 9.47 7.96 2.38", "Ta 11.63 14.60 2.70", "Ta 7.00 3.66 2.70", "Ta 6.97 14.71 2.78", "Ta 4.55 10.72 3.21", "Ta 9.40 10.74 3.28", "Ta 7.00 6.52 3.48", "Ta 2.33 6.48 3.51", "Ta 6.98 9.34 3.52", "Ta 9.39 2.51 3.59", "Ta 4.58 2.54 3.63", "Ta 4.65 13.44 3.83", "Ta 9.29 13.40 3.86", "Ta 2.32 9.27 4.15", "Ta 9.33 5.26 4.39", "Ta 4.67 5.28 4.42", "Ta 2.30 1.22 4.65", "Ta 6.98 1.24 4.69", "Ta 2.30 12.09 4.92", "Ta 6.98 12.09 4.95", "Ta 4.69 8.03 5.16", "Ta 9.31 8.05 5.19", "Ta 2.32 3.97 5.33", "Ta 6.99 4.00 5.48", "Ta 11.65 14.82 5.68", "Ta 6.97 14.86 5.73", "Ta 4.64 10.81 5.93", "Ta 9.35 10.85 6.07", "Ta 2.34 6.75 6.23", "Ta 6.99 6.74 6.27", "Ta 9.33 2.67 6.41", "Ta 4.64 2.72 6.47", "Ta 4.64 13.56 6.67", "Ta 9.31 13.60 6.74", "Ta 6.95 9.50 6.86", "Ta 2.35 9.50 6.95", "Ta 9.35 5.45 7.19", "Ta 4.66 5.49 7.31", "Ta 2.31 1.45 7.50", "Ta 6.97 1.41 7.53", "Ta 7.02 12.28 7.74", "Ta 2.27 12.29 7.76", "Ta 9.34 8.23 7.93", "Ta 4.68 8.24 8.05", "Ta 2.30 4.18 8.23", "Ta 7.02 4.19 8.26", "Ta 9.34 0.17 8.61", "Ta 4.62 0.20 8.68", "Ta 4.68 11.02 8.74", "Ta 2.37 6.86 9.09", "Ta 6.99 6.89 9.10", "Ta 4.67 3.02 9.23", "Ta 9.33 2.91 9.24", "Ta 9.35 11.05 9.33", "Ta 4.65 13.69 9.40", "Ta 9.34 13.87 9.58", "Ta 6.91 9.61 9.62", "Ta 2.46 9.60 9.65", "Ta 9.35 5.60 10.06", "Ta 6.95 1.62 10.40", "Ta 2.36 1.54 10.41", "Ta 6.92 12.51 10.55", "Ta 2.43 12.49 10.55", "Ta 9.35 8.25 10.63", "Ta 4.68 5.73 10.74", "Ta 2.24 4.27 10.97", "Ta 4.68 8.52 11.02", "Ta 7.14 4.30 11.04", "Ta 4.64 2.84 11.93", "Ta 7.07 7.17 11.99", "Ta 4.70 13.99 11.99", "Ta 4.69 11.11 12.00", "Ta 2.27 7.14 12.00", "Ta 9.42 2.90 12.00", "Ta 7.86 10.23 12.01", "Ta 9.36 12.62 12.02", "Ta 10.83 10.23 12.03", "Ta 8.79 0.11 12.05", "Ta 5.28 0.10 12.22", "Ta 9.32 5.50 13.27", "Ta 6.10 4.83 13.43", "Ta 3.14 4.77 13.44", "Ta 2.32 1.76 13.45", "Ta 2.47 12.50 13.48", "Ta 6.93 12.47 13.50", "Ta 9.35 8.32 13.52", "Ta 7.10 1.94 13.52", "Ta 4.65 7.23 13.56", "Ta 6.52 9.56 14.21", "Ta 2.84 9.55 14.22", "Ta 9.40 13.94 14.43", "Ta 4.71 13.84 14.57", "Ta 9.37 11.03 14.62", "Ta 9.41 3.02 14.77", "Ta 4.69 2.82 14.83", "Ta 7.13 6.93 15.03", "Ta 2.21 6.92 15.05", "Ta 0.06 0.27 15.36", "Ta 4.69 11.22 15.37", "Ta 4.71 0.16 15.45", "Ta 7.13 4.15 15.87", "Ta 2.28 4.13 15.95", "Ta 4.68 8.35 16.15", "Ta 9.35 8.39 16.18", "Ta 4.70 5.53 16.19", "Ta 2.30 12.36 16.26", "Ta 7.10 12.33 16.30", "Ta 7.04 1.43 16.49", "Ta 2.39 1.47 16.53", "Ta 9.37 5.60 16.82", "Ta 2.35 9.61 17.06", "Ta 7.02 9.59 17.08", "Ta 9.39 13.65 17.32", "Ta 4.71 13.63 17.35", "Ta 9.38 2.78 17.59", "Ta 4.70 2.78 17.61", "Ta 6.99 6.84 17.83", "Ta 2.38 6.82 17.85", "Ta 9.37 10.90 18.00", "Ta 4.70 10.87 18.15", "Ta 0.04 0.05 18.35", "Ta 4.72 0.01 18.39", "Ta 7.05 4.07 18.60", "Ta 2.33 4.03 18.74", "Ta 9.34 8.12 18.90", "Ta 4.70 8.14 18.93", "Ta 2.35 12.20 19.08", "Ta 7.04 12.15 19.14", "Ta 7.04 1.31 19.34", "Ta 2.37 1.28 19.41", "Ta 4.73 5.37 19.53", "Ta 9.34 5.37 19.62", "Ta 2.33 9.42 19.86", "Ta 7.02 9.38 19.98", "Ta 9.37 13.42 20.17", "Ta 4.71 13.46 20.20", "Ta 4.67 2.59 20.41", "Ta 9.41 2.58 20.43", "Ta 2.34 6.64 20.60", "Ta 7.01 6.64 20.72", "Ta 9.38 10.69 20.89", "Ta 4.66 10.68 20.93", "Ta 2.34 14.71 21.27", "Ta 7.06 14.67 21.34", "Ta 7.01 3.85 21.41", "Ta 9.32 8.01 21.76", "Ta 4.69 7.98 21.77", "Ta 7.01 11.85 21.90", "Ta 2.35 11.97 21.91", "Ta 2.33 3.82 22.00", "Ta 7.03 1.19 22.07", "Ta 2.34 1.00 22.25", "Ta 4.77 5.26 22.28", "Ta 9.22 5.27 22.32", "Ta 2.33 9.27 22.73", "Ta 4.73 13.25 23.07", "Ta 9.32 13.33 23.08", "Ta 4.76 2.36 23.22", "Ta 9.25 2.38 23.22", "Ta 2.33 6.62 23.30", "Ta 7.01 9.14 23.41", "Ta 9.44 10.60 23.64", "Ta 7.00 6.35 23.69", "Ta 4.54 10.58 23.70", "Ta 7.04 12.03 24.59", "Ta 4.61 7.70 24.66", "Ta 6.99 0.88 24.66", "Ta 6.99 3.76 24.66", "Ta 9.42 7.73 24.67", "Ta 2.26 11.97 24.67", "Ta 3.82 4.65 24.68", "Ta 2.33 2.25 24.69", "Ta 0.85 4.64 24.69", "Ta 2.90 14.76 24.72", "Ta 6.41 14.78 24.89"]}, "notes_on_the_results": {"doubts": ["Few or none of the search's random starts led straight to this form, so a lower one may well exist.", "A lower candidate was set aside, since its grains had distorted to their middles or its relaxation hadn't ended.", "The grains are distorted even in their middles (an atom's neighbours lie up to 0.22 Å from their places), so the two boundaries interact. ", "Its other forms may differ from it only in their grains' thickness.", "In r²SCAN the cleaved cell is spin-polarised."]}, "run_times": ["search for the boundary's low forms, on the learned potential NEP89 (in LAMMPS) and the learned potential PET-MAD, 4 runs: 961 to 1,422 s each on 16 vCPUs (AMD EPYC, Intel Xeon).", "r²SCAN relaxation of the bulk, in our DFT code (1 atoms): 16 s on 16 vCPUs (AMD EPYC).", "r²SCAN relaxation of one form of the boundary, with single points of it and of the perfect crystal, in our DFT code, 5 runs (192 to 200 atoms): 58 to 75 s each on one H100.", "r²SCAN relaxation of one form of the boundary, with single points of it and of the perfect crystal, in our DFT code, 5 runs (96 to 98 atoms): 749 to 2,350 s each on 16 vCPUs (Intel Xeon).", "r²SCAN single points of the bicrystal and the perfect crystal, in our DFT code, 3 runs (192 to 200 atoms): 171 to 214 s each on one H100.", "search for the weakest cut, on the learned potential PET-MAD (192 atoms): 173 s on 16 vCPUs (AMD EPYC).", "r²SCAN relaxation and single point of the cleaved cell, in our DFT code, 3 runs (54 to 192 atoms): 333 to 972 s each on one H100.", "PBEsol relaxation of the bulk, in our DFT code (1 atoms): 15 s on 16 vCPUs (AMD EPYC).", "PBEsol single points of the bicrystal and the perfect crystal, in our DFT code (192 atoms): 91 s on one H100.", "PBEsol single point of the cleaved cell, in our DFT code (192 atoms): 66 s on one H100.", "RPBE relaxation of the bulk, in our DFT code (1 atoms): 19 s on 16 vCPUs (AMD EPYC).", "RPBE single points of the bicrystal and the perfect crystal, in our DFT code (192 atoms): 97 s on one H100.", "RPBE single point of the cleaved cell, in our DFT code (192 atoms): 76 s on one H100.", "search for the perfect crystal's weakest flat cut, on the learned potential PET-MAD (54 atoms): 36 s on 8 vCPUs (AMD EPYC)."]}